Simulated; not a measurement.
{"formula": "Rb3Ac2USe6", "space_group": "C2/m", "property": "orbital make-up of the electronic states", "method": {"name": "r²SCAN+rVV10, with Löwdin's projections of the states", "program": "our DFT code", "known_error": "In our tests on 61 crystals, our DFT code and VASP agreed within 0.05 eV on a centre and 1 point on a share nine times in ten, but another choice of orbitals often changes a share by 10 to 60% of itself, and typically moves a centre by 0.1 eV, or by 0.3 for an early metal's d and 0.7 for a metal's p."}, "notes": ["Our DFT code projects the states on free atoms' orbitals, made orthogonal by Löwdin's method, and our own script averages over energy, so counts and shares are approximate.", "A shell's centre is the mean energy of the middle 80% of its filled states, over all its element's atoms, and its marks are the means around their 10% and 90% points. Its count includes its share of the bonds, so a formally empty shell has one too.", "Energies are from the valence-band top, and states are counted down to −12 eV, or −17 for Rb 4p, Ac 6d, U 6d and Se 4p. A shell may have gaps between its marks, so its centre is a mean and needn't be a level. Weight in a distant band can pull a mark far out, and the centre too.", "In reality the 5f states of U are much changed by spin–orbit coupling and by correlation, which are left out, so their figures are only a rough guide.", "The shares of the highest filled and the lowest empty state are means over any states that are degenerate with them. Those within 0.3 eV can differ, since a flatter band nearby can outweigh that state.", "The rest of the states lies in shells that aren't named, such as most elements' outer s, or in no orbital, as between the atoms. Most metals' empty p shells aren't projected on, so their neighbours' counts and shares take in part of that weight.", "The d shells of Ac and U are wide enough to take in part of the neighbours' states, so their weight in the filled states can be too high.", "The f shell of Ac is empty in the free atom, so its count is mixed in from other states, and its weight in the filled states depends much on the projection.", "These states are calculated without spin–orbit coupling, which would split Rb 4p and Se 4p.", "The remaining notes are on the crystal's structure and ground state.", "A partly filled 5f shell has several states in r²SCAN, and a calculation can end in one that is up to 0.1 eV per atom above the lowest, with another gap and another ranking of the magnetic orders.", "The ground state's moments on uranium are the spins alone, without the orbital moments that spin–orbit coupling brings. The real moments on uranium, and their order, may be quite different, or they may vanish.", "r²SCAN puts the filled 5f levels of uranium too high and the empty ones too low, so the real gap may be much wider than r²SCAN's.", "The ground state's two gaps alone don't show whether spin–orbit coupling has inverted the bands.", "With spin–orbit coupling a gap in r²SCAN+rVV10 is usually too narrow, unless the bands are inverted, so it needn't be nearer the real one than the gap without.", "r²SCAN+rVV10 can choose the wrong magnetic order, or give one to a crystal that really has none."], "caution": "The crystal's structure or ground state is in some doubt; see the notes after the results.", "values": {"filled_shells": {"Rb 4p": {"electrons_per_atom": 6.0, "centre_eV": -12.18, "lower_mark_eV": -12.6, "upper_mark_eV": -12.0}, "Ac 6d": {"electrons_per_atom": 1.8, "centre_eV": null, "lower_mark_eV": null, "upper_mark_eV": -2.8}, "Ac 5f": {"electrons_per_atom": 0.4, "centre_eV": -2.91, "lower_mark_eV": -4.0, "upper_mark_eV": -2.4}, "U 6d": {"electrons_per_atom": 1.8, "centre_eV": null, "lower_mark_eV": null, "upper_mark_eV": -3.0}, "U 5f": {"electrons_per_atom": 3.2, "centre_eV": -0.11, "lower_mark_eV": -1.7, "upper_mark_eV": 0.0}, "Se 4p": {"electrons_per_atom": 4.8, "centre_eV": -3.14, "lower_mark_eV": -4.1, "upper_mark_eV": -2.5}}, "shares_within_0.3_eV_of_the_valence_band_top_percent": {"U 5f": 94, "Se 4p": 3, "Ac 6d": 2, "the rest": 1}, "shares_within_0.3_eV_of_the_conduction_band_bottom_percent": {"Ac 6d": 49, "U 6d": 23, "Se 4p": 8, "U 5f": 3, "Ac 5f": 1, "the rest": 18}, "shares_of_the_highest_filled_state_percent": {"U 5f": 94, "Se 4p": 5, "Ac 5f": 1}, "shares_of_the_lowest_empty_state_percent": {"Ac 6d": 49, "U 6d": 26, "Se 4p": 7, "the rest": 18}, "other_spins_edge_below_the_valence_band_top_eV": 2.24, "other_spins_edge_above_the_conduction_band_bottom_eV": 0.14, "top_and_bottom_have_opposite_spins": false}, "structure": {"cell": {"a": 7.803, "b": 13.515, "c": 8.328, "beta": 108.22}, "sites": [["Rb", "2a", 0, 0, 0], ["Rb", "4g", 0, 0.3318, 0], ["Ac", "4h", 0, 0.1665, 0.5], ["U", "2d", 0, 0.5, 0.5], ["Se", "4i", 0.2477, 0, 0.7083], ["Se", "8j", 0.2304, 0.339, 0.7081]], "relaxed_in": "r²SCAN+rVV10", "starting_structure": "a calculated one from the Alexandria database"}, "ground_state": {"method": "r²SCAN+rVV10", "program": "our DFT code", "energy_above_hull_meV_per_atom": 7, "magnetic_order": "ferromagnetic", "kind_of_order_is_decided_in_this_method": false}, "notes_on_the_results": {"notes": ["Part of Ac 6d lies far down, among the s bands, which pull its lower mark down to −13.3 eV, and can pull its centre too, which comes out at −4.69 eV, so neither is given as a value.", "Part of U 6d lies far down, among the s bands, which pull its lower mark down to −13.2 eV, and can pull its centre too, which comes out at −4.65 eV, so neither is given as a value.", "The highest energy at which Rb 4p holds most of the states is −11.81 eV, and the next band begins 7.15 eV above that.", "The remaining notes are on the crystal's structure and ground state.", "The magnetic order is undecided, since the lowest states are too close to rank with confidence.", "The gap depends on the order: in r²SCAN+rVV10 and on the same k-points, another state, with opposed spins and no net moment, has a gap that is 0.06 eV wider."]}, "run_times": {"this_property": ["Our DFT code, r²SCAN+rVV10 single point with density of states (12 atoms, 100 k-points, 567-point k-mesh for the density of states, spin-polarised): 5.5 min on 16 vCPUs (Intel Xeon)."]}}